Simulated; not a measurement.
{"what": "Modifying a surface, as before an etch: added F, on Mo(110), with half a layer of O in threefold hollows (2×1)", "coverage": "8 F atoms in the cell, which is 7.2 per nm², or 1/2 for each (1×1) cell of the unreconstructed face", "series": "The coverage changes, through 4, 8, 12, 16 and 24 in the cell.", "method": "Plane-wave PAW DFT in our DFT code, with a smooth cutoff centred on 570 eV, a Γ-centred 3×3 mesh, a dipole correction, and Gaussian smearing of 0.2 eV, extrapolated to zero. Slabs and gases were relaxed in r²SCAN+rVV10. RPBE and rev-vdW-DF2 are single points on the r²SCAN+rVV10 structures and lattice, and of those only rev-vdW-DF2 has dispersion. The cell keeps the untreated lattice, so a modified layer can be strained. Energies have no zero-point, thermal or spin–orbit terms, and none is a barrier. Each slab's energy had a search for lower electronic states, spin-polarised ones included. Each gas is the lowest of a few shapes, in each functional's own lowest spin, which needn't be the measured ground state.", "starting_surface": "Mo₆₄O₈, over 111.8 Å². The slab was cut from the bulk crystal, with 4 atomic layers. The lowest 2 are held at the bulk's places. The pattern of O is borrowed from W(110).", "search": "Basin hopping with short anneals, on the learned potentials PET-MAD-XS and PET-MAD-S (1.6), which have no spin, tried 17,338 structures, with the added atoms on the surface, in its bonds and beneath it. From the lowest, 200 more were tried on another learned potential. The lowest structures on like materials and with other added elements were also tried here, first on a learned potential. The structure shown was missed by this coverage's own search, and made from the lowest with another element in the added one's place. The surface's own atoms could move, but none was added or lost. A structure didn't count if a molecule had come off, if two like added atoms had bonded, if one lay among the held atoms, or if it stood over 6 Å above the starting top. DFT calculated 18 of them and relaxed 7, with PET-MAD-S choosing the optimiser's steps. DFT ranked them without spin, apart from the few that had a search for lower states, and then tried 13 of the others again with spin. The lowest in this cell needn't be the real surface's form, nor one that it can reach.", "known_errors": "This kind's check against measurements passed for structures, and missed for energies and levels. In r²SCAN+rVV10, 25 bond lengths of adatoms on metals, Si and Ge were off by a mean 1.3% (0.03 Å), and the commonest site was right in all 30 layers, though for I on Ni(100) the lowest structure was a rebuilt one, and not the measured overlayer. It overbound H, O, Cl and I on metals by a mean 12% of the bond to the free atom (0.41 eV in 14 cases, against a mark of 8%), and by 28% in the four with a halogen. On those 14, rev-vdW-DF2 erred by 12% and RPBE by 5%. They take the lowest calculated coverage, which can be below the measured one. In r²SCAN+rVV10, eight changes of a work function, ionisation energy or electron affinity were off by a mean 38% (0.51 eV, against a mark of 25%), and 11 of 12 measured signs were right. The largest error was 87% (2.6 eV), for O on diamond, where the search found a rebuilt layer that the real surface needn't have. Against nine measured enthalpies of reactions among main-group gases, the bare electronic energies were off by a mean 2% (0.16 eV) in r²SCAN+rVV10, 8% in RPBE, 5% in rev-vdW-DF2 and 2% in HSE06. Against four of tungsten's fluorides, which also lack spin–orbit coupling, r²SCAN+rVV10 overbound by a mean 7% (0.9 eV). Removal energies haven't been checked against measurements, and aren't etch rates. They can jump by several eV between coverages, with how well the hole heals. Of about 1,600 whose remaining atoms another calculation also reached, a fifth were over 10% lower with the rest in its lowest known form. RPBE's removal energies can be far below the others'. In one test each on Si, TiN and HfO₂, relaxing the slabs in RPBE at its own volume raised them by 1, 5 and 19% (up to 0.65 eV), which closed under a fifth of that difference. A second search, twice as hard and from another seed, ended over 0.05 eV a cell above or below the first in 3 of 78 plain overlayers, and in 33 of 76 rebuilt layers. Those 33 differed by a median 3% of the mean reaction energy (0.04 eV), and four by over 10%. On the same structures and one k-point, VASP differed from our DFT code by a mean 0.7% in both 173 reaction energies (0.01 eV) and 100 removal energies (0.03 eV). Lower structures can still have been missed. A rebuilt layer's shift of levels depends on the structure that its search ended in, which all the methods share. In 76 such layers a second search moved it by a mean 22% (0.24 eV) in r²SCAN+rVV10, and by up to 2 eV, with a change of sign. It moved 78 plain overlayers' shifts by a mean 4%, and seven of those by 0.05 to 0.5 eV.", "lowest_structure_in_r²SCAN+rVV10": "Back bonds broken in the cell: 8. Added atoms that lie beneath a neighbour: 0. The starting surface's adsorbed O counts among its own atoms, so an O's hop to another site also breaks back bonds. New bonds among the surface's own atoms: 8 Mo–O.", "reaction_energies_eV (negative is downhill)": [{"reaction": "1/2 F₂(g) → F(surface)", "mean_from_the_starting_surface": {"r²SCAN+rVV10": -4.09, "RPBE": -3.29, "rev-vdW-DF2": -3.75}, "methods_on_its_sign": "they agree", "mean_from_4_to_8_in_the_cell": {"r²SCAN+rVV10": -4.07, "RPBE": -3.23, "rev-vdW-DF2": -3.71}}, {"reaction": "F(g) → F(surface)", "mean_from_the_starting_surface": {"r²SCAN+rVV10": -4.95, "RPBE": -4.27, "rev-vdW-DF2": -4.93}, "methods_on_its_sign": "they agree"}, {"reaction": "HF(g) → F(surface) + 1/2 H₂(g)", "mean_from_the_starting_surface": {"r²SCAN+rVV10": -1.27, "RPBE": -0.59, "rev-vdW-DF2": -1.04}, "methods_on_its_sign": "they agree"}], "taking_off_an_atom": {"about": "The energy to take one atom of the surface into the gas, alone or with ligands from within 5 Å. PET-MAD-S ranked up to 12 unlike atoms that have enough within that reach, mostly with only their own and the nearest others, and DFT relaxed what the easiest of those left behind. That had no further search, so each value is an upper bound on its reaction's energy in this cell. A lone atom was taken from a modified site. Bonds and moves are net changes, since a like atom can drop into the hole. Only these products were tried.", "from_this_surface": [{"leaves_as": "Mo(g)", "its_unpaired_electrons_in_r²SCAN+rVV10": 6, "energy_eV": {"r²SCAN+rVV10": 7.29, "RPBE": 6.39, "rev-vdW-DF2": 7.85}, "methods_on_the_sign": "they agree", "bonds_cut": {"Mo–Mo": 6, "Mo–O": 1, "Mo–F": 2}, "atoms_tried": 3, "largest_move_of_the_rest_Å": 0.32}, {"leaves_as": "MoO₂F₂(g)", "its_unpaired_electrons_in_r²SCAN+rVV10": 0, "energy_eV": {"r²SCAN+rVV10": 7.0, "RPBE": 3.15, "rev-vdW-DF2": 5.77}, "methods_on_the_sign": "they agree", "bonds_cut": {"Mo–Mo": 6, "Mo–O": 4, "Mo–F": 5}, "net_bonds_gained_by_the_rest": {"Mo–F": -2}, "its_ligands": "It had 3 of its 4 ligands, and took 1 from other atoms.", "atoms_tried": 3, "largest_move_of_the_rest_Å": 1.81, "with_the_rest_in_its_lowest_known_form": {"about": "Another calculation reached a lower structure of the remaining atoms, by taking MoO₂F₂ off the surface with added F (8 in the cell), in another structure of that surface. Getting there from this one may take several hops, which weren't calculated.", "energy_eV": {"r²SCAN+rVV10": 6.52, "RPBE": 2.79, "rev-vdW-DF2": 5.36}}}, {"leaves_as": "MoOF₄(g)", "its_unpaired_electrons_in_r²SCAN+rVV10": 0, "energy_eV": {"r²SCAN+rVV10": 6.84, "RPBE": 3.11, "rev-vdW-DF2": 5.61}, "methods_on_the_sign": "they agree", "bonds_cut": {"Mo–Mo": 6, "Mo–O": 2, "Mo–F": 10}, "its_ligands": "It had 3 of its 5 ligands, and took 2 from other atoms.", "atoms_tried": 3, "largest_move_of_the_rest_Å": 0.31, "with_the_rest_in_its_lowest_known_form": {"about": "Another calculation reached a lower structure of the remaining atoms, by taking MoOF₄ off the surface with added F (8 in the cell), in another structure of that surface. Getting there from this one may take several hops, which weren't calculated.", "energy_eV": {"r²SCAN+rVV10": 6.6, "RPBE": 2.9, "rev-vdW-DF2": 5.4}}}], "from_the_starting_surface": [{"leaves_as": "Mo(g)", "its_unpaired_electrons_in_r²SCAN+rVV10": 6, "energy_eV": {"r²SCAN+rVV10": 7.58, "RPBE": 6.87, "rev-vdW-DF2": 8.26}, "methods_on_the_sign": "they agree", "bonds_cut": {"Mo–Mo": 6, "Mo–O": 1}, "atoms_tried": 2, "largest_move_of_the_rest_Å": 0.36}]}, "the_modified_layer": {"about": "All in r²SCAN+rVV10, as means over each group. For the surface's own atoms, two numbers are the values before and after the modification. Bonds are judged by distance. A back bond joins two of the starting surface's atoms, other than H and terminal groups, and counts as broken once it's 25% longer or another atom has gone into it. ICOHP (more negative for a stronger covalent bond, and not a bond energy) and the bond order ICOBI come from our DFT code's own, still provisional projection, and compare only between bonds of the same elements. Bader's charges are left out where their basins are in doubt. Löwdin's depend on the projection, and show only trends.", "added_atoms": [{"atoms": "8 F, bonded to 3 Mo", "height_over_those_Å": 1.41, "Bader_charge_e": -0.69, "Löwdin_charge_e": -0.46, "F–Mo": {"length_Å": 2.197, "range_Å": [2.09, 2.25], "ICOHP_eV": -1.97, "ICOBI": 0.21}}], "lowest_and_highest_added_atom_over_the_starting_top_Å": [0.18, 0.34], "mean_distance_to_the_nearest_like_added_atom_Å": {"F": 3.15}, "the_surface's_atoms": [{"atoms": "8 Mo, bonded to 1 F of the added atoms", "rise_Å": 0.04, "Bader_charge_e": [0.5, 0.91], "change_of_Löwdin_charge_e": 0.28, "back_bonds_an_atom": {"before": 7.5, "kept": 7.0, "broken": 0.5, "new": {"O": 1.0}}, "kept_back_bonds": {"to": "Mo, O", "length_Å": [2.621, 2.636], "ICOHP_eV": [-2.29, -2.1], "ICOBI": [0.531, 0.476]}}, {"atoms": "8 Mo, bonded to 2 F of the added atoms", "rise_Å": -0.02, "Bader_charge_e": [0.49, 0.72], "change_of_Löwdin_charge_e": 0.18, "back_bonds_an_atom": {"before": 7.5, "kept": 7.0, "broken": 0.5}, "kept_back_bonds": {"to": "Mo, O", "length_Å": [2.622, 2.607], "ICOHP_eV": [-2.26, -2.25], "ICOBI": [0.527, 0.51]}}], "broken_back_bonds_in_the_cell": 8}, "levels_eV": {"work_function_before_and_after": {"r²SCAN+rVV10": [5.17, 5.91], "RPBE": [4.89, 5.55], "rev-vdW-DF2": [5.33, 5.97]}, "its_change": {"r²SCAN+rVV10": 0.74, "RPBE": 0.66, "rev-vdW-DF2": 0.64}}, "other_structures": {"others_that_r²SCAN+rVV10_relaxed_to_within_0.01_to_0.2_eV_a_cell": 0, "some_with_other_sites_or_bonds (which needn't be the next lowest)": [{"r²SCAN+rVV10_energy_above_this_one_eV_a_cell": 0.37, "added_atoms": "8 F bonded to 3 Mo. Broken bonds of the surface's own: 4. New ones: 4."}, {"r²SCAN+rVV10_energy_above_this_one_eV_a_cell": 0.75, "added_atoms": "8 F bonded to 3 Mo. Broken bonds of the surface's own: 0."}]}, "structure": {"about": "Relaxed in r²SCAN+rVV10, in Cartesian Å, and without its 32 deepest atoms.", "cell": [[10.891, 0.0, 0.0], [-3.63, 10.268, 0.0], [0.0, 0.0, 27.0]], "added": ["F 5.03 6.07 10.15", "F 1.40 0.94 10.15", "F 1.40 8.64 10.15", "F 8.66 3.50 10.15", "F -0.48 6.11 9.99", "F 6.78 0.98 9.99", "F 6.78 8.68 9.99", "F 3.15 3.55 9.99"], "others": ["O 7.69 6.14 9.86", "O 5.85 3.54 9.86", "O -1.41 8.67 9.86", "O 4.06 1.00 9.86", "O 0.43 3.57 9.86", "O 9.49 0.97 9.86", "O 2.22 6.11 9.86", "O 4.06 8.70 9.86", "Mo 6.29 5.18 8.74", "Mo 2.66 0.04 8.74", "Mo 2.66 7.75 8.74", "Mo 9.92 2.61 8.74", "Mo 0.85 5.18 8.68", "Mo 8.11 0.04 8.68", "Mo 8.11 7.74 8.68", "Mo 4.48 2.61 8.68", "Mo 3.55 5.30 8.64", "Mo 5.27 7.73 8.64", "Mo 1.64 2.59 8.64", "Mo 10.81 0.16 8.64", "Mo 8.90 5.16 8.64", "Mo -0.08 7.86 8.64", "Mo 7.18 2.73 8.64", "Mo 5.27 0.02 8.64", "Mo 6.34 9.00 6.49", "Mo 2.71 3.86 6.49", "Mo 6.34 1.30 6.49", "Mo -0.92 6.43 6.49", "Mo 8.16 3.86 6.45", "Mo 0.89 8.99 6.45", "Mo 4.53 6.43 6.45", "Mo 0.89 1.29 6.45", "Mo 1.79 6.43 6.45", "Mo 7.24 6.43 6.44", "Mo 5.42 3.87 6.44", "Mo 3.61 9.00 6.44", "Mo 9.05 1.30 6.44", "Mo -0.02 3.87 6.44", "Mo -1.84 9.00 6.44", "Mo 3.61 1.30 6.44"]}, "run_times": ["r²SCAN+rVV10 relaxation of the starting surface in our DFT code, with other functionals' single points (72 atoms): 2,544 s on 16 vCPUs (Intel Xeon).", "r²SCAN+rVV10 relaxations of a gas in our DFT code, with other functionals' single points, 7 runs (1 to 6 atoms): 29 to 1,851 s each on 8 vCPUs (AMD EPYC, Intel Xeon).", "relaxations with the treatment undone, on the learned potential PET-MAD-S (1.6): 20 s on 32 vCPUs (AMD EPYC 9755).", "r²SCAN+rVV10 relaxations of the surfaces that products leave behind, in our DFT code, with other functionals' single points, 2 runs (71 to 74 atoms): 2,763 to 6,777 s each on 32 vCPUs (AMD EPYC 9755, Intel Xeon).", "basin hopping on the learned potentials PET-MAD-XS and PET-MAD-S (1.6), 2 runs (80 atoms): 755 to 908 s each on 16 vCPUs (AMD EPYC, Intel Xeon).", "random changes to structures, with no calculation: 6 s on 4 vCPUs (Intel Xeon).", "relaxations with a learned potential, and not DFT, 4 runs (80 atoms): 1 to 21 s each on one shared H100.", "r²SCAN+rVV10 relaxations of a coverage's candidates in our DFT code, with other functionals' single points, 3 runs (80 atoms): 2,551 to 11,408 s each on 32 vCPUs (AMD EPYC 9755, Intel Xeon)."]}